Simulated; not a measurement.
{"fragment": "SiH3CH3", "formula": "SiCH6", "face": "CoSi₂(111)", "about": "Part of a network of reactions for the thermal atomic layer deposition of CoSi2 on itself. The slab was cut from the crystal at rev-vdW-DF2's lattice (a = 5.349 Å), and is 10.7 Å thick, with its lowest 50% of atoms held and Si outermost. In rev-vdW-DF2 it had the lowest surface energy of 18 endings of 9 low-index faces that aren't polar, each in its smallest cell, at chemical potentials midway between those of the film's equilibria with its two neighbouring solids. In rev-vdW-DF2's tests of this slab with Cl, CO and an adatom, a finer k-mesh than the energies' moved an energy of adsorption by up to 0.02 eV (1.6%), a wider cell (where the site was the same) by 0.01 eV (1.2%), and more held layers by 0.09 eV (7.5%), where the percentages are of those energies' mean size.", "method": "Plane-wave PAW DFT. rev-vdW-DF2 made the structures and vibrations, from starts that learned potentials proposed, and r²SCAN+rVV10, optB88-vdW and RPBE are single points on those structures. optB88-vdW is close kin to rev-vdW-DF2, so their agreement shows little, and RPBE has no dispersion, so it binds large fragments too weakly. A star marks what is adsorbed. Each fragment is alone in its cell on a clean face, where a film that grows is crowded and rough. Energies are electronic, with no zero-point energy unless they say so. The slab is Co36Si72, with its lowest 54 atoms held, in a cell of 1.12 nm² by 30 Å, with a dipole correction. Its k-mesh is 2×2 shifted for structures and 3×3 shifted for energies, which are extrapolated from a Gaussian smearing of 0.2 eV. Each energy had a search for lower electronic states. rev-vdW-DF2's also tested for a magnet, and the other methods have spin only where it found one. Free molecules and solids were relaxed in rev-vdW-DF2 too, in cells and meshes of their own, and each method has one cutoff for them and the slab. Atoms count as bonded within 1.22 times the sum of their covalent radii plus 0.1 Å, and hollows of different stacking aren't told apart. Wavenumbers are with the slab held still, so by the reduced mass the stretch of a bond to one of its atoms is too low, by up to about half where that atom is much the lighter.", "search": "The learned potential PET-MAD relaxed 40 starts, which were made by bringing the free molecule down onto the face, so a form that lies behind a barrier isn't among them. It then tried 16 changes to the lowest. Another learned potential relaxed 96 more starts. DFT relaxed 5 of the proposed structures.", "known_errors": ["Against 9 binding energies of H, O and small molecules on Ru, Rh and Ir, derived from measurements, the mean absolute error was 0.33 eV (29% of the mean size) in rev-vdW-DF2, 0.49 (43%) in r²SCAN+rVV10, 0.33 (29%) in optB88-vdW and 0.29 (25%) in RPBE. In rev-vdW-DF2, all of them were too strong. RPBE's error is mostly that of NH₃ and two alkanes, which it binds too weakly or not at all. In rev-vdW-DF2, 7 differences between them of over 0.2 eV (0.61 on average) were 25% off, and 100% had the right sign. So rev-vdW-DF2 missed our pass mark (0.2 eV and 25%, with differences under 50% off and 85% right in sign). Trends between faces are barely tested. No measured case had a halogen, a precursor or a large ligand, or was on Mo or a compound.", "A random 75 early fragments were searched again, about three times as hard and from another seed. In rev-vdW-DF2 that found a state over 0.1 eV lower (3% of a mean formation energy) in 6 of them, by at most 0.8 eV. The larger ones among them had had about 50 to 65 starts on PET-MAD, where later ones have 112."], "adsorption_energy_eV": {"reaction": "SiH3CH3(g) → SiH3CH3*", "rev-vdW-DF2": -0.28, "r²SCAN+rVV10": -0.28, "optB88-vdW": -0.35, "RPBE": 0.14, "range": "0.49 eV, 187% of their mean size (0.07 eV without RPBE)", "signs": "differ, but only by RPBE's"}, "formation_energy_eV": {"reaction": "CH4(g) + SiH4(g) → SiH3CH3* + H2(g)", "rev-vdW-DF2": -0.03, "r²SCAN+rVV10": -0.02, "optB88-vdW": -0.1, "RPBE": 0.46, "range": "0.56 eV, 367% of their mean size (0.08 eV without RPBE)", "signs": "differ, but only by RPBE's"}, "desorption": {"about": "Whole, by detailed balance with an ideal gas, assuming that every collision sticks with no barrier, on 15 sites a nm². It may react sooner. The adsorbate's atoms vibrate harmonically on a rigid slab, with imaginary modes and those under 50 cm⁻¹ raised to that, which understates the entropy of what is loosely bound.", "°C": [200, 300, 400], "rev-vdW-DF2_zero_point_change_on_adsorbing_eV": 0.02, "free_energy_of_adsorption_at_10_Pa_eV": {"rev-vdW-DF2": [0.77, 0.97, 1.17], "r²SCAN+rVV10": [0.77, 0.97, 1.17], "optB88-vdW": [0.7, 0.9, 1.1]}, "log10_rate_constant_per_s": {"rev-vdW-DF2": [12.2, 12.5, 12.7], "r²SCAN+rVV10": [12.2, 12.6, 12.8], "optB88-vdW": [11.5, 11.9, 12.2], "range": [0.7, 0.7, 0.6]}, "unbound_at_this_structure_or_too_weakly_bound_for_a_rate_in": ["RPBE"]}, "in_rev-vdW-DF2": {"bonded": "no bond to the slab", "bonds_to_the_slab_Å": "none, and the nearest contact is 3.20 Å", "own_bonds_Å": {"C1–H2": 1.1, "C1–H3": 1.1, "C1–H4": 1.1, "C1–Si5": 1.88, "Si5–H6": 1.5, "Si5–H7": 1.5, "Si5–H8": 1.49}, "bader_charge_e": -0.03, "bader_charges_e": {"C1": -0.72, "H2": 0.02, "H3": 0.02, "H4": 0.0, "Si5": 2.66, "H6": -0.67, "H7": -0.67, "H8": -0.67}, "work_function_eV": {"clean": 5.15, "with_it": 5.1}, "largest_move_of_a_slab_atom_Å": 0.02, "wavenumbers_cm-1": "16 32 46 54 86 114 217 502 506 680 849 853 905 918 928 1240 1404 1406 2132 2135 2152 2942 3014 3022", "poses_and_their_eV_above_it_on_the_structures_mesh": [["no bond to the slab", 0.0], ["no bond to the slab", 0.02]], "structure_Å": "C1 0.00 0.00 3.46; H2 -0.14 0.91 4.06; H3 0.87 -0.54 3.85; H4 0.23 0.31 2.43; Si5 -1.53 -1.08 3.53; H6 -2.72 -0.37 2.96; H7 -1.34 -2.34 2.75; H8 -1.84 -1.45 4.94"}, "run_times": ["a search for a fragment's poses with the learned potential PET-MAD (116 atoms): 363 s on 16 vCPUs (AMD EPYC).", "relaxations with a learned potential, and not DFT (116 atoms): 5 s on one shared H100.", "rev-vdW-DF2 relaxation of a slab, 6 runs (108 to 116 atoms): 32 to 708 s each on 16 vCPUs (AMD EPYC, Intel Xeon).", "rev-vdW-DF2 single point on a slab, with a search for lower electronic states, 3 runs (108 to 116 atoms): 27 to 509 s each on 16 vCPUs (AMD EPYC).", "r²SCAN+rVV10 single point on a slab, with a search for lower electronic states, 2 runs (108 to 116 atoms): 159 to 231 s each on 16 vCPUs (AMD EPYC).", "optB88-vdW single point on a slab, with a search for lower electronic states, 2 runs (108 to 116 atoms): 43 to 90 s each on 16 vCPUs (AMD EPYC).", "RPBE single point on a slab, with a search for lower electronic states, 2 runs (108 to 116 atoms): 38 to 74 s each on 16 vCPUs (AMD EPYC).", "rev-vdW-DF2 force constants of an adsorbate by finite differences in the DFT code, 2 runs (116 atoms): 473 to 526 s each on 16 vCPUs (AMD EPYC)."]}